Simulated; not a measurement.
{"formula": "Rb3VF6", "space_group": "C2/m", "property": "relaxed structure and formation energy", "method": {"name": "r²SCAN+U (U = 1 eV on V)", "program": "dft", "known_error": "On oxides and halides with a U in our tests, it missed measured formation enthalpies by 0.03 eV per atom and volumes by 1% on average. Its competing phases and elements may have used one too. Put on one zero, their energies agreed within 0.13 meV per atom in nine of ten, but about one magnetic run in fifty ended in another state."}, "notes": ["A learned potential took the relaxation's first steps, and DFT finished it. No distortion of lower symmetry was looked for, except any that an order of spins or orbitals brings, so the crystal may be unstable against one.", "The hull is built from a list of measured and predicted phases of these elements, in the same method. Most of those were relaxed by a learned potential and then loosely by DFT, which in a few left the potential's cell as it was.", "The energies of the metals with a U, and of O₂, F₂ and Cl₂, each have a shift that is fitted to measured formation enthalpies.", "In our tests on fluorides of Cr and Co, the method favoured the metal's higher valence by about 0.2 eV per metal atom, which bears on the energy above the hull.", "A label such as Rb1 counts that element's sites, in the structure's order.", "The formation energy is relative to bcc Rb, V's fitted energy and F₂'s fitted energy.", "In our tests on five chlorides and bromides, the gap in r²SCAN with a U was up to 1.5 eV too narrow. We have tested no fluoride, whose gap may be several eV too narrow.", "r²SCAN+U can choose the wrong magnetic order, or give one to a crystal that really has none.", "With a U, an order of the d orbitals can distort a crystal far more than it really does."], "caution": "Some of these results are doubtful; see the notes after them.", "structure": {"cell": {"a": 10.83, "b": 6.266, "c": 6.544, "beta": 123.47}, "sites": [["Rb", "2a", 0, 0, 0], ["Rb", "4i", 0.2405, 0, 0.732], ["V", "2d", 0, 0.5, 0.5], ["F", "4i", 0.2973, 0, 0.2128], ["F", "8j", 0.0514, 0.2805, 0.3477]], "relaxed_in": "r²SCAN+U (U = 1 eV on V)", "before_relaxation": {"source": "a calculated one from the Materials Cloud three-dimensional crystals database, as copied in the data set Massive Atomic Diversity", "space_group": "Fm-3m", "cell": {"a": 9.059}, "sites": [["Rb", "4a", 0, 0, 0], ["Rb", "8c", 0.25, 0.25, 0.25], ["V", "4b", 0.5, 0.5, 0.5], ["F", "24e", 0.2868, 0, 0]]}}, "values": {"formation_energy_eV_per_atom": -3.146, "energy_above_hull_meV_per_atom": 0, "band_gap_eV": 1.88, "gap_is_direct": true, "least_direct_gap_eV": 1.88, "density_g_per_cm3": 3.78, "volume_Å3_per_atom": 18.52, "magnetic_order": "ferromagnetic", "kind_of_order_is_decided_in_this_method": false, "net_moment_μB_per_formula_unit": 2.0, "dimensions_of_bonding": 3, "is_polar": false, "nearest_neighbours_Å": {"V–F": 1.95, "Rb–F": 2.68}, "neighbours": {"Rb1": "6 F (4 at 2.68 and 2 at 2.71 Å) [RbF₆ octahedron, angles 82 to 98°]", "Rb2": "9 F at 2.82 to 3.40 Å [3 more F at 3.77 to 3.81 Å]", "V": "6 F at 1.95 Å [VF₆ octahedron]", "F1": "1 V at 1.95 Å and 4 Rb (1 at 2.71, 1 at 2.85 and 2 at 3.21 Å)", "F2": "1 V at 1.95 Å and 4 Rb (3 at 2.68 to 2.92 and 1 at 3.40 Å)"}, "shortest_distances_of_other_pairs_Å": {"Rb–V": 3.81, "Rb–Rb": 3.86}, "lowest_mixture_of_other_formulas": [{"formula": "Rb2VF5", "space_group": "P4/mmm", "share_of_atoms": 0.8, "formation_energy_eV_per_atom": -3.19, "structure_is_by_analogy": true}, {"formula": "RbF", "space_group": "Fm-3m", "share_of_atoms": 0.2, "formation_energy_eV_per_atom": -2.881, "structure_is_from": "the Materials Project"}], "energy_above_that_mixture_meV_per_atom": -18}, "notes_on_the_results": {"notes": ["The lowest orders that were compared lie within 1 meV per magnetic atom of each other, so in this method the crystal would order only below about 10 K, if at all, unless other pairs of spins couple more strongly.", "The crystal's relaxation moved far from the starting structure.", "The crystal's relaxation began in space group Fm-3m with 10 atoms in the primitive cell, and didn't keep that symmetry.", "Another structure of this formula, one built by analogy in space group P2_1/c, lies 1 meV per atom below the crystal, which counts as a tie, and has nearly the same volume.", "The magnetic order is undecided, since the lowest states are too close to rank with confidence.", "Occupations of the d shells' natural orbitals, out of 1 for each spin, with U = 1 eV on V: V, majority 0.99 × 2, 0.20 × 2, 0.11 and minority 0.18 × 2, 0.09, 0.07 × 2.", "The electrons with a U may settle in several states, and this is the lowest that a search found in this cell. The orbitals with a U have less symmetry than the starting structure, and the atoms were free to follow.", "The band gap is direct, at the zone-boundary point k = (1, 0, 0). Both edges of the gap belong to the majority spin. The conduction bands are as low at Γ, to within 0.01 eV. Here k is in the reciprocal axes of the conventional cell."]}, "run_times": {"relaxation_and_ground_state": ["r²SCAN+U single point, 2 runs (10 atoms, spin-polarised): 10 s (4×4×4 k-mesh) and 13 s (50 k-points) on 4 vCPUs (AMD EPYC).", "r²SCAN+U search for the lowest filling of the orbitals, 3 runs (10 atoms, 16 k-points, spin-polarised, light settings): 7 to 53 s each on 4 vCPUs (AMD EPYC), summing to 85 s.", "r²SCAN+U single point, 18 runs: from 6 s (10 atoms, 48 k-points, light settings) to 16 s (10 atoms, 50 k-points, spin-polarised) on 4 vCPUs (AMD EPYC), summing to 3.4 min.", "r²SCAN+U single point, 4 runs (spin-polarised): from 6 s (20 atoms, 24 k-points, light settings) to 18 s (20 atoms, 96 k-points) on 16 vCPUs, summing to 38 s.", "r²SCAN+U relaxation, 3 runs (10 atoms, spin-polarised): from 10 s (4×4×4 k-mesh, 2 steps) to 38 s (50 k-points, 10 steps) on 4 vCPUs (AMD EPYC), summing to 79 s.", "r²SCAN+U relaxation (10 atoms, 48 k-points, spin-polarised, 2 steps): 7 s on 16 vCPUs (Intel Xeon).", "r²SCAN+U single point with band energies, 2 runs (10 atoms, 192 k-points, spin-polarised): 6 s (bands at 10 k-points) and 12 s (bands at 107 k-points) on 16 vCPUs (AMD EPYC).", "Together these used 43 vCPU-minutes."]}}